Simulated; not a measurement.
{"formula": "Sr2YCu2FeO7", "space_group": "Ima2", "property": "dielectric response", "method": {"name": "r²SCAN+U (U = 2.5 eV on Fe) finite displacements for the vibrations and the Born charges, by forces and Berry phases, and HSE06 perturbation theory for the electronic permittivity, at 0 K, in its magnetic order", "program": "dft", "known_error": "In our tests of this method on magnetic insulators in which HSE06 gave a value, most of them with a U, the electronic permittivity was typically 5% from the measured one (12 crystals, whose mean errors reached 10%), and the static one typically 7% (15, many measured at room temperature, whose mean errors reached 21%)."}, "notes": ["Perturbation theory here doesn't take r²SCAN with spin, so the electronic permittivity is HSE06's, on the same structure.", "The indices and the reflectance, at normal incidence, hold well below the gap and above the vibrations, and the polarisability is by Clausius and Mossotti's relation. A single permittivity is a mean over directions, and the single index and the reflectance follow from the mean electronic permittivity. The principal indices are listed lowest first, and the birefringence is their spread.", "Tensors have x along a and y in the plane of a and b, and a Born tensor is that of the atom at its site's listed position, with a row for each direction of the field. An element's sites are numbered in the structure's order.", "The listed frequencies are harmonic, at Γ and transverse, with each degenerate set given once. Stability away from Γ wasn't calculated.", "The static permittivity is for a cell that keeps its shape, so it leaves out any part from a piezoelectric strain.", "The remaining notes are on the crystal's structure and ground state.", "r²SCAN binds monovalent Cu in oxides too weakly against divalent Cu and the metal, by about 0.1 eV for each Cu atom in our test against measurement. So it makes Cu₂O unstable against CuO and Cu, though the real one is stable.", "r²SCAN+U can choose the wrong magnetic order, or give one to a crystal that really has none."], "caution": "Some of these results are doubtful; see the notes after them.", "values": {"static_permittivity": 14.6, "electronic_permittivity": 4.37, "ionic_permittivity": 10.2, "refractive_index": 2.09, "principal_refractive_indices": [2.026, 2.113, 2.131], "birefringence": 0.105, "reflectance_below_the_gap": 0.125, "electronic_polarisability_Å3_per_formula_unit": 21.3, "static_permittivity_tensor": [[13.6, 0, 0], [0, 13.6, 0], [0, 0, 16.7]], "electronic_permittivity_tensor": [[4.1, 0, 0], [0, 4.47, 0], [0, 0, 4.54]], "born_charges_e": [{"site": "Sr", "mean": 2.57, "tensor": [[2.73, 0, 0.04], [-0.13, 2.54, -0.02], [0.15, -0.06, 2.44]]}, {"site": "Y", "mean": 3.83, "tensor": [[3.76, 0.06, 0], [0.05, 3.88, 0], [0, 0, 3.84]]}, {"site": "Cu", "mean": 1.93, "tensor": [[1.11, -0.04, 0.03], [0.15, 2.41, 0.02], [0.01, -0.01, 2.28]]}, {"site": "Fe", "mean": 2.63, "tensor": [[3.29, 0, 0], [0, 2.01, 0.01], [0, 0.38, 2.6]]}, {"site": "O1", "mean": -2.01, "tensor": [[-1.63, 0, 0], [0, -1.84, 0.42], [0, 0.6, -2.57]]}, {"site": "O2", "mean": -2.29, "tensor": [[-1.77, -0.02, -0.01], [-0.01, -2.64, 0.51], [-0.02, 0.46, -2.45]]}, {"site": "O3", "mean": -2.17, "tensor": [[-1.69, 0, 0.01], [-0.01, -2.41, -0.41], [0, -0.5, -2.43]]}, {"site": "O4", "mean": -2.27, "tensor": [[-3.08, 0.48, 0.27], [0.59, -1.93, -0.11], [0.16, -0.02, -1.78]]}], "infrared_active_frequencies_cm-1": [77, 78, 84, 85, 112, 117, 120, 126, 126, 134, 142, 145, 147, 155, 166, 167, 169, 177, 180, 183, 190, 191, 196, 207, 220, 230, 231, 237, 246, 254, 301, 305, 309, 313, 318, 330, 331, 339, 342, 350, 369, 391, 428, 434, 435, 446, 456, 462, 523, 560, 605, 610, 610, 625, 631, 643, 658], "permittivity_that_each_adds": [0.04, 0.24, 0.0, 0.02, 1.06, 0.02, 0.01, 0.05, 0.26, 0.02, 0.0, 0.0, 0.14, 0.16, 0.03, 0.72, 0.08, 0.11, 0.95, 0.94, 0.3, 0.03, 0.0, 0.0, 0.99, 0.03, 0.05, 0.33, 0.42, 0.02, 0.02, 0.01, 0.09, 0.0, 0.01, 0.12, 0.02, 0.58, 0.63, 0.6, 0.01, 0.1, 0.06, 0.0, 0.0, 0.01, 0.0, 0.0, 0.15, 0.11, 0.0, 0.12, 0.26, 0.11, 0.0, 0.2, 0.0], "other_optical_frequencies_cm-1": [82, 124, 128, 140, 147, 166, 169, 191, 238, 261, 310, 331, 376, 398, 514, 575, 611, 636], "highest_polar_longitudinal_frequency_cm-1": 708}, "structure": {"cell": {"a": 22.99, "b": 5.452, "c": 5.377}, "sites": [["Sr", "8c", 0.1499, 0.0134, 0], ["Y", "4a", 0, 0, 0.0032], ["Cu", "8c", 0.0713, 0.5004, 0.0035], ["Fe", "4b", 0.25, 0.5669, 0.9555], ["O", "4b", 0.25, 0.6138, 0.6028], ["O", "8c", 0.0615, 0.2471, 0.251], ["O", "8c", 0.0644, 0.748, 0.2558], ["O", "8c", 0.1743, 0.0394, 0.5213]], "relaxed_in": "r²SCAN+U (U = 2.5 eV on Fe)", "starting_structure": "a calculated one from the Materials Project"}, "ground_state": {"method": "r²SCAN+U", "program": "dft", "energy_above_hull_meV_per_atom": 7, "magnetic_order": "antiferromagnetic"}, "notes_on_the_results": {"notes": ["Of the 10.2 that the ions add to the mean permittivity, 1.06 comes from the vibration at 112 cm⁻¹ (kinetic energy 53% Sr, 22% Fe and 20% O), 0.99 from that at 220 cm⁻¹ (49% O, 26% Sr and 10% Fe) and 0.95 from that at 180 cm⁻¹ (48% Y, 33% Cu and 14% O). The lowest vibration that adds 0.1 or more is at 78 cm⁻¹ (96% O), and adds 0.24. The polar vibrations' mean frequency, weighted by what each adds and taken over inverse squares, is 178 cm⁻¹.", "The lowest optical vibration's kinetic energy is 81% Sr and 13% Cu, and the highest one's 98% O.", "Where the gap without exact exchange is narrow or closed, as it is here, HSE06's electronic permittivity can be far off.", "Whether it has a gap depends on its magnetic state, since it is a metal in at least one other that was tried.", "For comparison, the crystal was relaxed again and calculated wholly in PBEsol, with a U of 7 eV on Cu and 3.5 eV on Fe. Its volume there is 0.8% smaller. Its gap on the k-mesh is then 0.91 eV. That gives a mean electronic permittivity of 6.05 and a static one of 17.6, with the lowest vibration at 71 cm⁻¹. That relaxation, and any run in PBEsol with phonons or Berry phases, count in this record's times, but not in its values.", "The remaining notes are on the crystal's structure and ground state.", "Learned potentials relaxed some other structures of this formula and put them higher, and DFT didn't calculate them, so one may still be lower.", "The crystal has moments on Cu, which has no U, and in our tests on such compounds the gap in r²SCAN+U was typically a third of HSE06's."]}, "run_times": {"this_property": ["r²SCAN+U finite-difference Γ-point phonons with their ground state (26 atoms, 64 k-points, spin-polarised): 25 min on 16 vCPUs (Intel Xeon).", "r²SCAN+U single point with Berry-phase polarisation, 42 runs (26 atoms, 7×7×7 k-mesh, spin-polarised): 72 s to 11 min each on 16 vCPUs, summing to 2.5 h.", "HSE06 single point (26 atoms, 25 k-points, spin-polarised): 77 s on 16 vCPUs (AMD EPYC).", "HSE06 DFPT permittivity and Born charges with their ground state (26 atoms, 25 k-points, further k-points of its own for the field's response, spin-polarised): 9.0 min on 32 vCPUs (AMD EPYC).", "PBEsol+U single point, 2 runs (26 atoms, 25 k-points, spin-polarised): 20 to 22 s each on 4 vCPUs (AMD EPYC).", "PBEsol+U single point, 2 runs (26 atoms, spin-polarised): 45 s (147 k-points) and 80 s (192 k-points) on 16 vCPUs (Intel Xeon).", "PBEsol+U search for the lowest filling of the orbitals (26 atoms, 9 k-points, spin-polarised, light settings): 18 s on 4 vCPUs (AMD EPYC).", "PBEsol+U relaxation (26 atoms, 64 k-points, spin-polarised, 8 steps): 50 s on 16 vCPUs (Intel Xeon).", "PBEsol+U single point with band energies, 3 runs (26 atoms, 147 k-points, spin-polarised): from 91 s (bands at 45 k-points) to 3.6 min (bands at 155 k-points) on 16 vCPUs (Intel Xeon), summing to 7.1 min.", "PBEsol+U DFPT Γ-point phonons, permittivity and Born charges with their ground state (26 atoms, 64 k-points, further k-points of its own for the field's response, spin-polarised): 20 min on 16 vCPUs (Intel Xeon).", "Together these used 60 vCPU-hours."]}}